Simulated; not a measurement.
{"formula": "Pd5Ag4Zn", "space_group": "P4/mmm", "property": "Bader charges", "method": {"name": "r²SCAN, with Bader's analysis of the density", "program": "our DFT code", "known_error": "In our tests on over 100 crystals, our DFT code's and VASP's mean charges of an element differed by 0.01 e in the median, and by about 0.3 e at most, in perchlorates, where our DFT code's match a calculation with all the electrons."}, "notes": ["Sites are numbered by element in the order of the structure's list, and are given only where an element's atoms differ by 0.05 e or more.", "A Bader charge is not an oxidation state: in a salt it's usually smaller, and in an alloy it also counts how the atoms share the space.", "Our own script averages the atoms' charges, and gives any maximum of the density on a bond between two like atoms of a non-metal or metalloid to those atoms.", "Electrons between the atoms, as in an electride, count as an atom's unless the density has a maximum there."], "structure": {"cell": {"a": 2.876, "c": 18.889}, "sites": [["Pd", "1a", 0, 0, 0], ["Pd", "2g", 0, 0, 0.2071], ["Pd", "2g", 0, 0, 0.4156], ["Ag", "2h", 0.5, 0.5, 0.1035], ["Ag", "2h", 0.5, 0.5, 0.3101], ["Zn", "1d", 0.5, 0.5, 0.5]], "relaxed_in": "r²SCAN", "starting_structure": "a calculated one from the Alexandria database"}, "values": {"mean_charges_e": {"Pd": -0.2, "Ag": 0.12, "Zn": 0.51}, "charges_of_unlike_sites_e": {"Pd1": -0.14, "Pd2": -0.14, "Pd3": -0.3}, "mean_basin_volumes_Å3": {"Pd": 16.5, "Ag": 15.8, "Zn": 10.6}}, "ground_state": {"method": "r²SCAN", "program": "our DFT code", "energy_above_hull_meV_per_atom": 13, "magnetic_order": "none"}, "run_times": {"this_property": ["Our DFT code, r²SCAN single point with Bader charges (10 atoms, 576 k-points): 30 s on 4 vCPUs (AMD EPYC)."]}}